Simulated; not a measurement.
{"formula": "PO2F", "space_group": "P2_12_12_1", "property": "lattice thermal conductivity", "of": {"temperature_K": 300}, "method": {"name": "the phonons' Boltzmann equation with three-phonon, four-phonon and isotope scattering, and wave-like tunnelling between branches, on forces from r²SCAN+rVV10", "program": "The DFT code, phono3py 4.13 and FourPhonon 1.3, with our own scripts for the force constants", "known_error": "In our tests near 300 K, some in PBEsol, crystals that were too anharmonic for this method or had imaginary modes came out at 0.3 to 4 times the measured value."}, "notes": ["The crystal is taken as perfectly ordered, and any mixing of its elements on one kind of site, as in a solid solution, would usually lower the conductivity, and greatly if their masses differ widely.", "An element's sites are numbered in the order in which the structure lists them.", "Wavevectors q are in the reciprocal axes of the conventional cell.", "The remaining notes are on the crystal's structure and ground state.", "The gap in r²SCAN+rVV10 is typically 20 to 30% too narrow, by our tests."], "caution": "Some of these results are doubtful; see the notes after them.", "structure": {"cell": {"a": 4.597, "b": 4.745, "c": 8.902}, "sites": [["P", "4a", 0.3104, 0.1588, 0.0941], ["O", "4a", 0.134, 0.2812, 0.9558], ["O", "4a", 0.2365, 0.2608, 0.2421], ["F", "4a", 0.2192, 0.158, 0.5698]], "relaxed_in": "r²SCAN+rVV10", "starting_structure": "a calculated one from the Open Quantum Materials Database"}, "values": {"conductivity_W_per_m_K": null}, "ground_state": {"method": "r²SCAN+rVV10", "program": "dft", "energy_above_hull_meV_per_atom": 15, "magnetic_order": "none"}, "notes_on_the_results": {"notes": ["The conductivity isn't settled, since the calculation gives its phonons a mean width of 15.9% of their frequencies, counting none as over 100%, which is too wide for the method, whose limit is 8%. That width may be the method's error, since the crystal has stiff bonds, with phonons up to 1425 cm⁻¹, and where such bonds swing, as in a molecular ion, this method can overstate four-phonon scattering. Without four-phonon scattering, whose calculated rates are unsure once they are so high, the mean width would be 1.8%. The fitted force constants give no imaginary phonon.", "Much of the heat would pass by tunnelling between modes, which this method overestimates in a crystal of weakly bound layers, chains or molecules. The solution itself came to 1.72 W/(m K), as a mean over directions. That and the figures below may be far off, and count as no values. In our tests, crystals that were too anharmonic mostly came out at 0.4 to 0.9 times their measured conductivities, but CuI at 4 times. The force constants were fitted to the forces in 86 randomly displaced supercells, with Born charges found by perturbation theory with r²SCAN.", "By direction, the solution came to 3.76 W/(m K) along a, 0.61 along b and 0.80 along c. The lowest isn't settled, since much of it is tunnelling between modes, which this method overestimates across weakly bound layers or chains. The middle principal value, 0.80, may be too high, since 61% of it is tunnelling between modes, which this method overestimates across weakly bound chains or molecules.", "The heat capacity is 2.17 MJ/(m³ K). In displacements as large as classical thermal motion's, the cubic forces are 14% of the harmonic ones. The strongest bonds set that figure, which says little of a loosely held atom. Over all the modes, most of which carry little heat, the phonons' widths are on average 15.9% of their frequencies, and would be 1.8% without four-phonon scattering. Four-phonon collisions make 35% of the scattering of those that carry the heat.", "Half of the heat is carried by phonons below 413 cm⁻¹, and nine tenths below 703, in a spectrum that reaches 1425 and whose widest gap runs from 1156 to 1354. Half is carried by free paths of over 2.1 nm, in modes that hold 8.3% of the heat capacity. Half is carried by phonons that are faster than 2.7 km/s, and half by those that live longer than 0.71 ps. These medians follow whichever modes still carry the heat, so more scattering can raise them.", "By frequency, in steps of 100 cm⁻¹ from zero, the shares of the heat are 18, 2, 16, 10, 24, 7, 12 and 7%, with 4% above 800. By branch, counted from the lowest at each wavevector, the first 6 carry 7, 6, 4, 0, 0 and 0%, and the other 42 together 82%.", "These are the 8 modes with the largest shares of the heat on this mesh of 495 wavevectors, each with its number of equivalent wavevectors, its frequency, speed and lifetime, and their joint share: branch 3 at q = (0, 0, 1/5), ×2, 29 cm⁻¹, 3.6 km/s, 6.1 ps, 1.1%; branch 1 at q = (1/11, 0, 0), ×2, 17 cm⁻¹, 2.9 km/s, 12 ps, 1.1%; branch 2 at q = (1/11, 0, 0), ×2, 22 cm⁻¹, 2.9 km/s, 11 ps, 1.1%; branch 2 at q = (0, 1/9, 0), ×2, 21 cm⁻¹, 2.5 km/s, 8.9 ps, 0.8%; branch 1 at q = (1/11, 0, 1/5), ×4, 24 cm⁻¹, 2.4 km/s, 5.4 ps, 0.7%; branch 3 at q = (0, 1/9, 1/5), ×4, 37 cm⁻¹, 3.2 km/s, 2.7 ps, 0.6%; branch 1 at q = (0, 0, 1/5), ×2, 15 cm⁻¹, 2.6 km/s, 6.8 ps, 0.6%; branch 1 at q = (0, 1/9, 0), ×2, 17 cm⁻¹, 2.2 km/s, 7.7 ps, 0.6%. The modes nearest Γ also stand for the longer waves that the mesh misses, so their shares, and those of the lowest frequencies, depend on the mesh. The four-phonon rates are sampled at random, so the lifetime and share of a mode that is scattered mostly that way can be far off.", "It would be 109% higher without four-phonon scattering, the same with one isotope of each element, and 4% lower by relaxation times, which treat every collision as resisting the flow. The rise without four-phonon scattering is more than those collisions' share suggests, partly since it rests on modes with little other scattering, which are sampled coarsely. Tunnelling between modes gives 27% of it, or 0.46 W/(m K), which is left out of the shares of the heat above. Our own correction for the longest sound waves, which phono3py's mesh samples poorly, gives 3% of the conductivity. In grains of 100 nm, whose walls scatter every phonon, it is 1.68 W/(m K), or 98% as much. That includes 0.46 W/(m K) of tunnelling, which was calculated again with the walls' scattering added to the modes' widths. Of the heat in those grains, tunnelling aside, half is carried below 415 cm⁻¹ and nine tenths below 704, and the lowest three branches carry 15%. Tunnelling isn't calculated again for the mean values without four-phonon scattering and with one isotope of each element, but is held at 0.46 W/(m K).", "By the fitted force constants, the lowest optical mode at Γ is 58 cm⁻¹, with 75% of its kinetic energy on O (43% on O2 and 32% on O1), 13% on F and 12% on P; and the lowest mode of the waves that double the cell, at q = (0, 0, 1/2), is 40 cm⁻¹, moving the atoms mostly along b, with 38% of its kinetic energy on O (25% on O1 and 14% on O2), 37% on P and 25% on F. Under 40 cm⁻¹ the fit can be off by tens of cm⁻¹, and can hide a weak instability. A mode can be low because its atoms are heavy, so these shares needn't show which atom is held most loosely.", "At 300 K its phonons are strongly damped. Heat then also shifts their frequencies, which is left out, and can change the value by a third or more. The widths and the four-phonon share may be too high, and the conductivity too low, since the crystal has stiff bonds, with phonons up to 1425 cm⁻¹, and where such bonds swing, as in a molecular ion, this method can overstate four-phonon scattering.", "A separate calculation of its harmonic spectrum, by frozen waves, found no imaginary mode at its own wavevectors.", "The remaining notes are on the crystal's structure and ground state.", "The crystal's relaxation moved far from the starting structure."]}, "run_times": {"this_property": ["Drawing of randomly displaced supercells: 2 s on 4 vCPUs (Intel Xeon).", "r²SCAN+rVV10 single point, 88 runs: from 5 s (48 atoms, 2×2×2 k-mesh) to 18 s (80 atoms, 2×2×2 k-mesh) on 16 vCPUs, summing to 11 min.", "r²SCAN+rVV10 single point, 2 runs (48 atoms, 6 k-points): 12 to 14 s each on 4 vCPUs.", "r²SCAN DFPT permittivity and Born charges with their ground state (16 atoms, 48 k-points, further k-points of its own for the field's response): 12 s on 16 vCPUs (AMD EPYC).", "phono3py and FourPhonon, phonon Boltzmann transport with three-phonon scattering and randomly sampled four-phonon processes, after a fit of force constants to given forces (16 atoms, 495 three-phonon q-points): 3.5 min on 16 vCPUs (AMD EPYC).", "Together these used 4.1 vCPU-hours."]}}